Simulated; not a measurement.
{"formula": "Li2Mg2(SO4)3", "space_group": "Pbcn", "property": "point defect", "of": {"defect": "interstitial Li"}, "method": {"name": "HSE06 supercell at one k-point, with the atoms held where r²SCAN left them after a search in PBEsol, and corrected for its size", "program": "VASP 6.6.1, with our DFT code for the band gap and the permittivities, and pydefect 0.10.1 for the correction"}, "notes": ["Charges from +1 to −1 were calculated, in a supercell of 76 atoms whose images lie 8.6 Å apart. There, at one mean-value k-point, away from Γ, VASP relaxed seven defect structures with PBEsol, and then, with r²SCAN, the best at each charge that the defect held. A relaxation stops, often at its first step in the second functional, once it is predicted to gain under 4 meV more in the first or 8 meV in the second, and that gain is counted. One that runs out of steps may have up to 50 meV left. The size correction (after Kumagai and Oba) uses a static permittivity of 5.2 to 5.5 by axis.", "Only its likeliest places were calculated, so a lower one may have been missed. Only the nearest neighbours are listed, so longer bonds may be left out.", "The remaining notes are on the crystal's structure and ground state.", "The gap in r²SCAN is typically 20 to 30% too narrow, by our tests."], "caution": "Some of these results are doubtful; see the notes after them.", "values": {"host_band_gap_eV": 7.77, "stable_charges": [1], "further_charges_may_be_stable": true, "transition_levels": []}, "structure": {"cell": {"a": 12.143, "b": 8.56, "c": 8.707}, "sites": [["Li", "8d", 0.1808, 0.2146, 0.2233], ["Mg", "8d", 0.1106, 0.2542, 0.5417], ["S", "4c", 0, 0.4528, 0.25], ["S", "8d", 0.1484, 0.1049, 0.8953], ["O", "8d", 0.0353, 0.1483, 0.9305], ["O", "8d", 0.0629, 0.4535, 0.6412], ["O", "8d", 0.0786, 0.3491, 0.332], ["O", "8d", 0.16, 0.0672, 0.3925], ["O", "8d", 0.1819, 0.1671, 0.7432], ["O", "8d", 0.2226, 0.1697, 0.015]], "relaxed_in": "r²SCAN", "starting_structure": "a measured one from the Crystallography Open Database"}, "ground_state": {"method": "r²SCAN", "program": "our DFT code", "energy_above_hull_meV_per_atom": 0, "magnetic_order": "none"}, "notes_on_the_results": {"notes": ["VASP then ran HSE06 on three of the defect's structures and on the perfect cell, with the atoms held. Those are the states that were stable in r²SCAN or might become so, and the hybrid hasn't tested any other charge. The valence-band top is the perfect cell's highest level, moved by r²SCAN's step from its k-point to the true top, and the gap of 7.8 eV is HSE06's by our DFT code.", "The study in r²SCAN has these doubts. A charge more negative than 0 would be unusual for this defect, and isn't counted. Whether a charge more negative than +1 is stable isn't known, since that turns on an energy that this method can't give. The hybrid ran only on its structures, so a level beside a charge of −1 isn't settled here either.", "As the Fermi level rises through the gap, the defect's charge seems to go from +1 to −1. (+1/−1) isn't settled, and came out 5.78 eV above the valence-band top and 1.98 eV below the conduction-band bottom. It takes more than one electron at once (negative U), and there the charge 0 lies 0.70 eV higher.", "Counting from the valence-band top, the study from r²SCAN's energies, in the same gap, has (+1/−1) at 5.61 eV. Not all of that study's levels are settled.", "At a charge of +1, it has 5 O at 1.93 to 2.16 Å. At a charge of −1, it has 3 O at 1.78 to 2.13 Å, and one O atom has moved 1.2 Å towards it.", "At a charge of −1 the defect has more electrons than its kind usually holds. The extra electrons may be trapped on the host's atoms beside it, and no run shows whether they would be lower if trapped far away.", "HSE06 often makes so wide a gap too narrow, by a few tenths of an eV or, in the widest, by over 2 eV, so levels may lie further from one edge or both than is given, and one just inside the true gap may be missed."], "on_the_method": {"known_error": "This sort of defect wasn't checked systematically, but donors' levels deeper than 0.1 eV were 0.3 eV from measured ones on average, and anion vacancies' 0.5 eV."}}, "run_times": {"this_property": ["Our DFT code, r²SCAN single point (76 atoms, 18 k-points): 9 s on 16 vCPUs (AMD EPYC).", "Our DFT code, HSE06 single point (76 atoms, 8 k-points): 5.8 min on 32 vCPUs (Intel Xeon).", "Our DFT code, r²SCAN single point with band energies (76 atoms, 24 k-points, bands at 4 k-points): 12 s on 16 vCPUs (AMD EPYC).", "Our DFT code, r²SCAN DFPT Γ-point phonons, permittivity and Born charges with their ground state (76 atoms, 18 k-points, further k-points of its own for the field's response): 9.7 min on 16 vCPUs (Intel Xeon).", "pydefect, finite-size charge corrections, 9 runs: 2 to 3 s each on 4 vCPUs (AMD EPYC), summing to 24 s.", "Its runs, timed or not, include those on the perfect crystal, and the semilocal search for the defect's structures."]}}